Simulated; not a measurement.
{"formula": "Hf4TiCu", "space_group": "P4/mmm", "property": "relaxed structure and formation energy", "method": {"name": "r²SCAN", "program": "dft", "known_error": "On alloys and other crystals with few anions or none in our tests, it missed measured formation enthalpies by 0.05 eV per atom and volumes by 1.5% on average. Its competing phases and elements may have used any of our builds. Put on one zero, their energies agreed within 0.13 meV per atom in nine of ten, but about one magnetic run in fifty ended in another state."}, "notes": ["A learned potential took the relaxation's first steps, and DFT finished it. No distortion of lower symmetry was looked for, except any that an order of spins or orbitals brings, so the crystal may be unstable against one.", "The values with spin–orbit coupling rest on a further run, with no atom moved and the spins started along c. All the others leave it out.", "The hull is built from a list of measured and predicted phases of these elements, in the same method. Most of those were relaxed by a learned potential and then loosely by DFT, which in a few left the potential's cell as it was.", "In our tests the cohesive energies of 22 transition metals missed by 0.4 eV per atom on average, and a compound carries its elements' errors in proportion.", "The states at the Fermi level are averaged over about 0.1 eV.", "A label such as Hf1 counts that element's sites, in the structure's order.", "The formation energy is relative to hcp Hf, ω-Ti (lower in r²SCAN than its usual form) and fcc Cu.", "Our list of phases has no other structure of this formula, so none was compared.", "r²SCAN can give a metal moments that are too large, or that the real one lacks, and can choose the wrong order."], "structure": {"cell": {"a": 3.162, "c": 11.885}, "sites": [["Hf", "2g", 0, 0, 0.3546], ["Hf", "2h", 0.5, 0.5, 0.1751], ["Ti", "1a", 0, 0, 0], ["Cu", "1d", 0.5, 0.5, 0.5]], "relaxed_in": "r²SCAN", "before_relaxation": {"source": "a calculated one from the Alexandria database", "space_group": "P4/mmm", "cell": {"a": 3.145, "c": 12.017}, "sites": [["Hf", "2g", 0, 0, 0.3534], ["Hf", "2h", 0.5, 0.5, 0.1731], ["Ti", "1a", 0, 0, 0], ["Cu", "1d", 0.5, 0.5, 0.5]]}}, "values": {"formation_energy_eV_per_atom": -0.019, "energy_above_hull_meV_per_atom": 62, "cohesive_energy_eV_per_atom": 5.69, "band_gap_eV": 0.0, "states_at_fermi_level_per_eV_per_atom": 0.79, "unenhanced_sommerfeld_coefficient_mJ_per_K2_per_mol_of_atoms": 1.87, "density_g_per_cm3": 11.54, "volume_Å3_per_atom": 19.8, "magnetic_order": "antiferromagnetic", "kind_of_order_is_decided_in_this_method": true, "net_moment_μB_per_formula_unit": 0.0, "formation_energy_with_spin_orbit_eV_per_atom": -0.024, "band_gap_with_spin_orbit_eV": 0.0, "states_at_fermi_level_with_spin_orbit_per_eV_per_atom": 0.82, "dimensions_of_bonding": 3, "is_polar": false, "nearest_neighbours_Å": {"Hf–Cu": 2.83, "Hf–Ti": 3.05}, "neighbours": {"Hf1": "4 Cu at 2.83 Å and 9 Hf (4 at 3.09, 4 at 3.16 and 1 at 3.46 Å)", "Hf2": "4 Ti at 3.05 Å and 8 Hf (4 at 3.09 and 4 at 3.16 Å) [cuboctahedron]", "Ti": "8 Hf at 3.05 Å and 4 Ti at 3.16 Å [cuboctahedron]", "Cu": "8 Hf at 2.83 Å and 4 Cu at 3.16 Å [distorted cuboctahedron]"}, "lowest_mixture_of_other_formulas": [{"formula": "Hf2Cu", "space_group": "I4/mmm", "share_of_atoms": 0.5, "formation_energy_eV_per_atom": -0.153, "structure_is_from": "the Materials Project"}, {"formula": "HfTi2", "space_group": "P6/mmm", "share_of_atoms": 0.25, "formation_energy_eV_per_atom": -0.017, "structure_is_from": "OQMD"}, {"formula": "Hf", "share_of_atoms": 0.25}], "energy_above_that_mixture_meV_per_atom": 62}, "run_times": {"relaxation_and_ground_state": ["The learned potential PET-MAD, first guess at the structure, which DFT may not use (6 atoms): 16 s on 4 vCPUs (Intel Xeon).", "r²SCAN single point, 13 runs: from 7 s (6 atoms, 256 k-points, light settings) to 36 s (12 atoms, 128 k-points, spin-polarised, light settings) on 4 vCPUs (AMD EPYC), summing to 4.0 min.", "r²SCAN single point (12 atoms, 384 k-points, spin-polarised): 43 s on 16 vCPUs (AMD EPYC).", "r²SCAN relaxation, 5 runs (spin-polarised): from 10 s to 21 s (both of those: 6 atoms, 324 k-points, 6 steps) on 16 vCPUs (AMD EPYC), summing to 86 s.", "r²SCAN single point with band energies (12 atoms, 384 k-points, bands at 111 k-points, spin-polarised): 48 s on 16 vCPUs (AMD EPYC).", "r²SCAN single point with density of states (12 atoms, 147 k-points, 1,176-point k-mesh for the density of states, spin-polarised): 25 s on 16 vCPUs (Intel Xeon).", "r²SCAN+SOC single point with density of states (12 atoms, 147 k-points, 1,176-point k-mesh for the density of states): 1.9 min on 16 vCPUs (AMD EPYC).", "Together these used 1.7 vCPU-hours."]}}